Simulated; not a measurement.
{"formula": "Ag9O2F14", "space_group": "P1", "property": "Bader charges", "method": {"name": "r²SCAN+rVV10, with Bader's analysis of the density", "program": "our DFT code", "known_error": "In our tests on over 100 crystals, our DFT code's and VASP's mean charges of an element differed by 0.01 e in the median, and by about 0.3 e at most, in perchlorates, where our DFT code's match a calculation with all the electrons."}, "notes": ["Sites are numbered by element in the order of the structure's list, and are given only where an element's atoms differ by 0.05 e or more.", "A Bader charge is not an oxidation state: in a salt it's usually smaller, and in an alloy it also counts how the atoms share the space.", "Our own script averages the atoms' charges, and gives any maximum of the density on a bond between two like atoms of a non-metal or metalloid to those atoms.", "The remaining notes are on the crystal's structure and ground state.", "Without a U, the gap in r²SCAN+rVV10 of a compound with moments on an open d shell can be several times too narrow.", "r²SCAN+rVV10 can choose the wrong magnetic order, or give one to a crystal that really has none."], "caution": "The crystal's structure or ground state is in some doubt; see the notes after the results.", "structure": {"cell": {"a": 6.447, "b": 6.586, "c": 9.195, "alpha": 85.54, "beta": 86.96, "gamma": 61.99}, "sites": [["Ag", "1a", 0, 0, 0], ["Ag", "1a", 0.0089, 0.6415, 0.7162], ["Ag", "1a", 0.3111, 0.3824, 0.0046], ["Ag", "1a", 0.3514, 0.0009, 0.6756], ["Ag", "1a", 0.3701, 0.6436, 0.344], ["Ag", "1a", 0.6739, 0.3702, 0.6373], ["Ag", "1a", 0.6866, 0.0269, 0.3494], ["Ag", "1a", 0.7039, 0.6871, 0.0183], ["Ag", "1a", 0.9829, 0.3307, 0.3347], ["O", "1a", 0.0085, 0.7032, 0.9392], ["O", "1a", 0.6671, 0.3338, 0.4103], ["F", "1a", 0.0453, 0.9313, 0.2949], ["F", "1a", 0.2618, 0.3752, 0.2381], ["F", "1a", 0.321, 0.9625, 0.9047], ["F", "1a", 0.3364, 0.3483, 0.7742], ["F", "1a", 0.3474, 0.6621, 0.5735], ["F", "1a", 0.3674, 0.048, 0.4472], ["F", "1a", 0.4228, 0.6413, 0.1137], ["F", "1a", 0.6469, 0.0964, 0.0533], ["F", "1a", 0.6929, 0.5062, 0.8313], ["F", "1a", 0.6971, 0.9425, 0.6599], ["F", "1a", 0.7238, 0.7335, 0.2556], ["F", "1a", 0.9676, 0.2903, 0.0898], ["F", "1a", 0.9859, 0.5189, 0.5185], ["F", "1a", 1, 0.0898, 0.684]], "relaxed_in": "r²SCAN+rVV10", "starting_structure": "a calculated one from the Alexandria database"}, "values": {"mean_charges_e": {"Ag": 1.21, "O": -0.8, "F": -0.66}, "charges_of_unlike_sites_e": {"Ag1": 1.23, "Ag2": 1.19, "Ag3": 1.18, "Ag4": 1.26, "Ag5": 1.22, "Ag6": 1.19, "Ag7": 1.2, "Ag8": 1.2, "Ag9": 1.2}, "mean_basin_volumes_Å3": {"Ag": 15.5, "O": 11.6, "F": 12.9}}, "ground_state": {"method": "r²SCAN+rVV10", "program": "our DFT code", "energy_above_hull_meV_per_atom": 45, "magnetic_order": "ferrimagnetic", "kind_of_order_is_decided_in_this_method": false}, "notes_on_the_results": {"notes": ["The remaining notes are on the crystal's structure and ground state.", "The crystal's relaxation began in space group P-3 with 25 atoms in the primitive cell, and didn't keep that symmetry.", "The crystal's strongest bonds, judged by their lengths, formed layers before its relaxation, and now form a three-dimensional network.", "The magnetic order is undecided, since the lowest states are too close to rank with confidence."]}, "run_times": {"this_property": ["Our DFT code, r²SCAN+rVV10 single point with Bader charges (25 atoms, 294 k-points, spin-polarised): 13 min on 16 vCPUs (Intel Xeon)."]}}